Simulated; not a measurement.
{"formula": "LaScMg2Ag4", "space_group": "R-3m", "property": "electric field gradients and quadrupole couplings", "method": {"name": "r²SCAN", "program": "dft", "known_error": "In our tests on 74 crystals, 83 quadrupole couplings of various elements lay typically 10% from the measured ones, and within 25% four times in five, though small ones can be far off."}, "notes": ["The gradients are for atoms at rest. Vzz is the tensor's principal value of largest size. A coupling is the size of eQVzz/h, for the isotope's tabulated quadrupole moment Q (Stone, IAEA, INDC(NDS)-0833, 2021). A site's number counts its element's sites in the structure's order."], "caution": "Some of these results are doubtful; see the notes after them.", "structure": {"cell": {"a": 4.8, "c": 25.872}, "sites": [["La", "3a", 0, 0, 0], ["Sc", "3b", 0, 0, 0.5], ["Mg", "6c", 0, 0, 0.2404], ["Ag", "6c", 0, 0, 0.1263], ["Ag", "6c", 0, 0, 0.3935]], "relaxed_in": "r²SCAN", "starting_structure": "a calculated one from the Alexandria database"}, "values": {"sites": {"La": {"Vzz_1e21_V_per_m2": -2.87, "asymmetry": 0.0, "isotope": "139La", "quadrupole_coupling_size_MHz": 14.3, "highest_NQR_line_MHz": 3.07}, "Sc": {"Vzz_1e21_V_per_m2": -0.58, "asymmetry": 0.0, "Vzz_axis": "along c (towards a neighbouring Ag)", "isotope": "45Sc", "quadrupole_coupling_size_MHz": 3.09, "highest_NQR_line_MHz": 0.661}, "Mg": {"Vzz_1e21_V_per_m2": 0.98, "asymmetry": 0.0, "isotope": "25Mg", "quadrupole_coupling_size_MHz": 4.74, "highest_NQR_line_MHz": 1.42}, "Ag1": {"Vzz_1e21_V_per_m2": 2.25, "asymmetry": 0.0}, "Ag2": {"Vzz_1e21_V_per_m2": 6.38, "asymmetry": 0.0}}}, "ground_state": {"method": "r²SCAN", "program": "dft", "energy_above_hull_meV_per_atom": 25, "magnetic_order": "none"}, "notes_on_the_results": {"notes": ["At La, Mg, Ag1 and Ag2, a coarser mesh of k-points may change the gradient by up to a quarter, or by 0.04 × 10²¹ V/m² where it is small."]}, "run_times": {"this_property": ["r²SCAN single point with electric field gradients, 2 runs (8 atoms): 11 s (1,323 k-points) and 17 s (2,916 k-points) on 16 vCPUs (AMD EPYC)."]}}